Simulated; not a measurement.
{"formula": "La4SiSbTe2", "space_group": "P2/m", "property": "relaxed structure and formation energy", "method": {"name": "r²SCAN+rVV10", "program": "dft"}, "notes": ["A learned potential took the relaxation's first steps, and DFT finished it. No distortion of lower symmetry was looked for, except any that an order of spins or orbitals brings, so the crystal may be unstable against one.", "The values with spin–orbit coupling rest on a further run, with no atom moved. All the others leave it out.", "The hull is built from a list of measured and predicted phases of these elements, in the same method. Most of those were relaxed by a learned potential and then loosely by DFT, which in a few left the potential's cell as it was.", "The states at the Fermi level are averaged over about 0.1 eV.", "A label such as La1 counts that element's sites, in the structure's order.", "The formation energy is relative to double hcp La, diamond Si, rhombohedral Sb and trigonal Te.", "Our list of phases has no other structure of this formula, so none was compared."], "values": {"formation_energy_eV_per_atom": -1.558, "energy_above_hull_meV_per_atom": 9, "cohesive_energy_eV_per_atom": 5.25, "band_gap_eV": 0.0, "states_at_fermi_level_per_eV_per_atom": 0.3, "unenhanced_sommerfeld_coefficient_mJ_per_K2_per_mol_of_atoms": 0.7, "density_g_per_cm3": 5.98, "volume_Å3_per_atom": 33.37, "magnetic_order": "none", "formation_energy_with_spin_orbit_eV_per_atom": -1.557, "band_gap_with_spin_orbit_eV": 0.0, "states_at_fermi_level_with_spin_orbit_per_eV_per_atom": 0.3, "dimensions_of_bonding": 3, "is_polar": false, "nearest_neighbours_Å": {"La–Si": 3.08, "La–Sb": 3.19, "La–Te": 3.25}, "neighbours": {"La1": "1 Si at 3.08 Å, 2 Sb at 3.19 Å and 3 Te (2 at 3.26 and 1 at 3.36 Å)", "La2": "2 Si at 3.10 Å, 1 Sb at 3.19 Å and 3 Te (1 at 3.25 and 2 at 3.35 Å)", "Si": "6 La (2 at 3.08 and 4 at 3.10 Å) [octahedron, angles 86 to 94°]", "Sb": "6 La at 3.19 Å [octahedron, angles 85 to 95°]", "Te1": "6 La (2 at 3.25 and 4 at 3.26 Å) [TeLa₆ octahedron, angles 85 to 95°]", "Te2": "6 La (4 at 3.35 and 2 at 3.36 Å) [TeLa₆ octahedron, angles 85 to 95°]"}, "lowest_mixture_of_other_formulas": [{"formula": "La3SiTe2", "space_group": "Fddd", "share_of_atoms": 0.675, "formation_energy_eV_per_atom": -1.576, "structure_is_from": "Alexandria"}, {"formula": "La6Sb5Te", "space_group": "C2/m", "share_of_atoms": 0.3, "formation_energy_eV_per_atom": -1.609, "structure_is_from": "Alexandria"}, {"formula": "LaSi", "space_group": "Cmcm", "share_of_atoms": 0.025, "formation_energy_eV_per_atom": -0.824, "structure_is_from": "the Materials Project"}], "energy_above_that_mixture_meV_per_atom": 9}, "structure": {"cell": {"a": 7.88, "b": 4.532, "c": 7.916, "beta": 109.21}, "sites": [["La", "2m", 0.2441, 0, 0.766], ["La", "2n", 0.2332, 0.5, 0.2288], ["Si", "1a", 0, 0, 0], ["Sb", "1e", 0.5, 0.5, 0], ["Te", "1f", 0, 0.5, 0.5], ["Te", "1g", 0.5, 0, 0.5]], "relaxed_in": "r²SCAN+rVV10", "before_relaxation": {"source": "a calculated one from the Alexandria database", "space_group": "P2/m", "cell": {"a": 7.898, "b": 4.539, "c": 7.928, "beta": 109.21}, "sites": [["La", "2m", 0.2436, 0, 0.7658], ["La", "2n", 0.2327, 0.5, 0.2285], ["Si", "1a", 0, 0, 0], ["Sb", "1e", 0.5, 0.5, 0], ["Te", "1f", 0, 0.5, 0.5], ["Te", "1g", 0.5, 0, 0.5]]}}, "notes_on_the_results": {"notes": ["Through its 3 Te, each La shares edges with 3 La, and corners with 9 La (La–Te–La 85 to 180°). That count leaves out Si and Sb.", "No lower state came from starting with parallel spins."], "on_the_method": {"known_error": "On compounds with a large volume per atom in our tests, it missed measured formation enthalpies by 0.06 eV per atom and volumes by 1.7% on average. Its competing phases and elements may have used any of our builds. Put on one zero, their energies agreed within 0.13 meV per atom in nine of ten, but about one magnetic run in fifty ended in another state."}}, "run_times": {"relaxation_and_ground_state": ["The learned potential PET-MAD, first guess at the structure, which DFT may not use (8 atoms): 9 s on 4 vCPUs (AMD EPYC).", "r²SCAN+rVV10 single point, 2 runs (8 atoms): 13 s (120 k-points, light settings) and 22 s (32 k-points, spin-polarised) on 4 vCPUs (AMD EPYC).", "r²SCAN+rVV10 single point, 3 runs (8 atoms): from 8 s (120 k-points, spin-polarised, light settings) to 17 s (336 k-points) on 16 vCPUs (AMD EPYC), summing to 34 s.", "r²SCAN+rVV10 relaxation (8 atoms, 128 k-points, 4 steps): 13 s on 16 vCPUs (AMD EPYC).", "r²SCAN+rVV10 single point with band energies (8 atoms, 168 k-points, bands at 261 k-points): 11 s on 16 vCPUs (AMD EPYC).", "r²SCAN+rVV10 single point with density of states (8 atoms, 80 k-points, 640-point k-mesh for the density of states): 11 s on 16 vCPUs (AMD EPYC).", "r²SCAN+rVV10+SOC single point with density of states (8 atoms, 80 k-points, 640-point k-mesh for the density of states): 54 s on 16 vCPUs (AMD EPYC).", "Together these used 36 vCPU-minutes."]}}